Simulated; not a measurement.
{"material": "amorphous Ta₀.₉Al₀.₁O₂.₄ on GaN", "family": "amorphous insulators on GaN and silicon carbide", "design": {"channel": "GaN", "host": "Ta", "guest": "Al", "share": 0.1, "nitrogen": 0}, "what": "one periodic stack of amorphous Ta₀.₉Al₀.₁O₂.₄ and GaN(0001), with two interfaces", "formula": "Al3Ga120Ta27H18N120O81", "method": "Quenched from the melt with the learned potential PET-MAD, and partly relaxed in r²SCAN with the channel's inner planes held. The barriers use this stack's line-up, HSE06 edges for the channel, and dielectric-dependent PBE0 edges for the vibrating glass. The channel is two mirrored halves, whose backs are capped with hydrogen and face each other across a gap.", "check_against_measurements": {"summary": "Barriers for holes were compared with 18 photoemission values from three groups, mostly of simple oxides on GaN. A change of insulator within one group's values was 0.63 eV off, against 1.03 eV for predicting no change, but among the metal oxides alone it was hardly better than predicting no change. Barriers for electrons failed the same check (1.6 eV off, no better than no change), and oxynitrides, the interface's own dipole and the other properties are unchecked.", "properties": {"barrier for holes": {"bar": "missed, with an error in a change of 0.63 eV, where 0.5 was allowed and predicting no change gives 1.03", "least_change_taken_as_resolved": "0.65 eV"}}, "failed": {"barrier for electrons": "an error in a change of 1.63 eV, against a bar of 0.50 and 1.60 for predicting no change"}}, "known_limit": "Against 12 measured cases on GaN and SiC, ten of this method's conduction edges were within about 0.8 eV, as often high as low. MgO's was about 3 eV too low, and that of an oxide of Al and Ti 1.5 eV too high. So a change in the barrier for electrons between insulators was no better than predicting none.", "caveats": ["By our own rule, a cell is partly crystallised if its cations' strongest Bragg peak is over half a perfect crystal's. Glassy ones have 0.15 to 0.4 of it, and some lie between.", "The hybrid's gaps of these glasses can miss those of real films by about 2 eV either way. Silica's is 9.9 eV against a measured 8.9 (Afanas'ev and Stesmans, 2000), and MgO's barriers on GaN are 2.3 eV for holes and 0.1 for electrons, against a measured 1.2 and 2.8 (Supardan and colleagues, 2019)."], "against_photoemission": "This very pair wasn't compared. In the check's Ta₂O₅ on GaN, the insulator's conduction edge over the channel's valence edge is 0.78 eV above one group's measured value, and the barrier for holes is 0.44 eV above one group's measured value. This design may miss by another amount.", "quench_ps": 13.8, "partly_crystallised": false, "strongest_bragg_peak_of_the_cations": 0.321, "barriers_ev": {"electrons": 1.196, "holes": 1.4}, "r2scan_gap_at_one_k_point_ev": 2.379, "largest_force_left_ev_angstrom": 0.081, "structure_from_learned_potential": {"lattice_angstrom": [[9.567, 5.524, 0.0], [-9.567, 5.524, 0.0], [0.0, 0.0, 46.104]], "sites_fractional": [["Ga", 0.9978, 0.4958, 0.6081], ["Ga", 0.1697, 0.8301, 0.6083], ["Ga", 0.0042, 0.9981, 0.6069], ["Ga", 0.1657, 0.3323, 0.6089], ["Ga", 0.3356, 0.6682, 0.6085], ["Ga", 0.3338, 0.1678, 0.6099], ["Ga", 0.5033, 0.5041, 0.6087], ["Ga", 0.6675, 0.833, 0.6075], ["Ga", 0.5006, 0.998, 0.6087], ["Ga", 0.6678, 0.3341, 0.6084], ["Ga", 0.8351, 0.6662, 0.6081], ["Ga", 0.8345, 0.1639, 0.6059], ["N", 0.1671, 0.6635, 0.5953], ["N", 0.3343, 0.0003, 0.5951], ["N", 0.169, 0.1677, 0.5944], ["N", 0.336, 0.5021, 0.5949], ["N", 0.5008, 0.8324, 0.5941], ["N", 0.4997, 0.3347, 0.596], ["N", 0.6689, 0.6662, 0.594], ["N", 0.8365, 0.9973, 0.5943], ["N", 0.6647, 0.1641, 0.5943], ["N", 0.8334, 0.5007, 0.594], ["N", 0.0029, 0.829, 0.5942], ["N", 0.0012, 0.3317, 0.5935], ["Ga", 0.1667, 0.6662, 0.5524], ["Ga", 0.3336, 0.0004, 0.5527], ["Ga", 0.1675, 0.1675, 0.5524], ["Ga", 0.3338, 0.5003, 0.5526], ["Ga", 0.4999, 0.8332, 0.5521], ["Ga", 0.4997, 0.3335, 0.5529], ["Ga", 0.6668, 0.6661, 0.5521], ["Ga", 0.8338, 0.9994, 0.5519], ["Ga", 0.6658, 0.1662, 0.5522], ["Ga", 0.8333, 0.5002, 0.5522], ["Ga", 0.0002, 0.8322, 0.5521], ["Ga", 0.0009, 0.3335, 0.5519], ["N", 0.0, 0.5, 0.5384], ["N", 0.1667, 0.8333, 0.5384], ["N", 0.0, 0.0, 0.5384], ["N", 0.1667, 0.3333, 0.5384], ["N", 0.3333, 0.6667, 0.5384], ["N", 0.3333, 0.1667, 0.5384], ["N", 0.5, 0.5, 0.5384], ["N", 0.6667, 0.8333, 0.5384], ["N", 0.5, 0.0, 0.5384], ["N", 0.6667, 0.3333, 0.5384], ["N", 0.8333, 0.6667, 0.5384], ["N", 0.8333, 0.1667, 0.5384], ["Ga", 0.0, 0.5, 0.4959], ["Ga", 0.1667, 0.8333, 0.4959], ["Ga", 0.0, 0.0, 0.4959], ["Ga", 0.1667, 0.3333, 0.4959], ["Ga", 0.3333, 0.6667, 0.4959], ["Ga", 0.3333, 0.1667, 0.4959], ["Ga", 0.5, 0.5, 0.4959], ["Ga", 0.6667, 0.8333, 0.4959], ["Ga", 0.5, 0.0, 0.4959], ["Ga", 0.6667, 0.3333, 0.4959], ["Ga", 0.8333, 0.6667, 0.4959], ["Ga", 0.8333, 0.1667, 0.4959], ["N", 0.1667, 0.6667, 0.482], ["N", 0.3333, 1.0, 0.482], ["N", 0.1667, 0.1667, 0.482], ["N", 0.3333, 0.5, 0.482], ["N", 0.5, 0.8333, 0.482], ["N", 0.5, 0.3333, 0.482], ["N", 0.6667, 0.6667, 0.482], ["N", 0.8333, 1.0, 0.482], ["N", 0.6667, 0.1667, 0.482], ["N", 0.8333, 0.5, 0.482], ["N", 0.0, 0.8333, 0.482], ["N", 1.0, 0.3333, 0.482], ["Ga", 0.1667, 0.6667, 0.4396], ["Ga", 0.3333, 1.0, 0.4396], ["Ga", 0.1667, 0.1667, 0.4396], ["Ga", 0.3333, 0.5, 0.4396], ["Ga", 0.5, 0.8333, 0.4396], ["Ga", 0.5, 0.3333, 0.4396], ["Ga", 0.6667, 0.6667, 0.4396], ["Ga", 0.8333, 1.0, 0.4396], ["Ga", 0.6667, 0.1667, 0.4396], ["Ga", 0.8333, 0.5, 0.4396], ["Ga", 0.0, 0.8333, 0.4396], ["Ga", 1.0, 0.3333, 0.4396], ["N", 0.0, 0.5, 0.4257], ["N", 0.1667, 0.8333, 0.4257], ["N", 0.0, 0.0, 0.4257], ["N", 0.1667, 0.3333, 0.4257], ["N", 0.3333, 0.6667, 0.4257], ["N", 0.3333, 0.1667, 0.4257], ["N", 0.5, 0.5, 0.4257], ["N", 0.6667, 0.8333, 0.4257], ["N", 0.5, 0.0, 0.4257], ["N", 0.6667, 0.3333, 0.4257], ["N", 0.8333, 0.6667, 0.4257], ["N", 0.8333, 0.1667, 0.4257], ["Ga", 0.0, 0.5, 0.3832], ["Ga", 0.1667, 0.8333, 0.3832], ["Ga", 0.0, 0.0, 0.3832], ["Ga", 0.1667, 0.3333, 0.3832], ["Ga", 0.3333, 0.6667, 0.3832], ["Ga", 0.3333, 0.1667, 0.3832], ["Ga", 0.5, 0.5, 0.3832], ["Ga", 0.6667, 0.8333, 0.3832], ["Ga", 0.5, 0.0, 0.3832], ["Ga", 0.6667, 0.3333, 0.3832], ["Ga", 0.8333, 0.6667, 0.3832], ["Ga", 0.8333, 0.1667, 0.3832], ["N", 0.1667, 0.6667, 0.3694], ["N", 0.3333, 1.0, 0.3694], ["N", 0.1667, 0.1667, 0.3694], ["N", 0.3333, 0.5, 0.3694], ["N", 0.5, 0.8333, 0.3694], ["N", 0.5, 0.3333, 0.3694], ["N", 0.6667, 0.6667, 0.3694], ["N", 0.8333, 1.0, 0.3694], ["N", 0.6667, 0.1667, 0.3694], ["N", 0.8333, 0.5, 0.3694], ["N", 0.0, 0.8333, 0.3694], ["N", 1.0, 0.3333, 0.3694], ["H", 0.3333, 1.0, 0.3472], ["H", 0.1667, 0.1667, 0.3472], ["H", 0.3333, 0.5, 0.3472], ["H", 0.5, 0.8333, 0.3472], ["H", 0.6667, 0.6667, 0.3472], ["H", 0.6667, 0.1667, 0.3472], ["H", 0.8333, 0.5, 0.3472], ["H", 0.0, 0.8333, 0.3472], ["H", 1.0, 0.3333, 0.3472], ["Ga", 0.0046, 0.5016, 0.9987], ["Ga", 0.1651, 0.8277, 0.0004], ["Ga", 0.9907, 0.9991, 0.0006], ["Ga", 0.1638, 0.3301, 0.9998], ["Ga", 0.3317, 0.6673, 0.001], ["Ga", 0.3244, 0.1599, 0.0], ["Ga", 0.4973, 0.5, 0.001], ["Ga", 0.6625, 0.8313, 0.0023], ["Ga", 0.4951, 0.0047, 0.9986], ["Ga", 0.6674, 0.3359, 0.0018], ["Ga", 0.836, 0.6706, 0.9992], ["Ga", 0.8261, 0.1629, 0.9993], ["N", 0.1656, 0.6641, 0.0154], ["N", 0.3294, 0.9977, 0.0144], ["N", 0.161, 0.1635, 0.0146], ["N", 0.3286, 0.498, 0.0143], ["N", 0.4972, 0.8378, 0.0136], ["N", 0.4946, 0.33, 0.013], ["N", 0.6677, 0.6659, 0.0143], ["N", 0.8266, 0.9991, 0.0151], ["N", 0.6628, 0.1661, 0.0143], ["N", 0.8375, 0.5042, 0.0131], ["N", 0.0015, 0.8368, 0.0136], ["N", 0.9949, 0.3294, 0.0125], ["Ga", 0.1664, 0.6663, 0.0568], ["Ga", 0.3331, 0.9996, 0.0562], ["Ga", 0.1661, 0.1662, 0.0564], ["Ga", 0.3322, 0.4995, 0.0563], ["Ga", 0.4993, 0.8346, 0.0561], ["Ga", 0.4987, 0.3324, 0.056], ["Ga", 0.6676, 0.6666, 0.0565], ["Ga", 0.8331, 0.0005, 0.0568], ["Ga", 0.666, 0.1657, 0.0562], ["Ga", 0.8351, 0.5014, 0.0558], ["Ga", 0.0008, 0.8342, 0.056], ["Ga", 0.9993, 0.3328, 0.0555], ["N", 0.0, 0.5, 0.0702], ["N", 0.1667, 0.8333, 0.0702], ["N", 0.0, 0.0, 0.0702], ["N", 0.1667, 0.3333, 0.0702], ["N", 0.3333, 0.6667, 0.0702], ["N", 0.3333, 0.1667, 0.0702], ["N", 0.5, 0.5, 0.0702], ["N", 0.6667, 0.8333, 0.0702], ["N", 0.5, 0.0, 0.0702], ["N", 0.6667, 0.3333, 0.0702], ["N", 0.8333, 0.6667, 0.0702], ["N", 0.8333, 0.1667, 0.0702], ["Ga", 0.0, 0.5, 0.1127], ["Ga", 0.1667, 0.8333, 0.1127], ["Ga", 0.0, 0.0, 0.1127], ["Ga", 0.1667, 0.3333, 0.1127], ["Ga", 0.3333, 0.6667, 0.1127], ["Ga", 0.3333, 0.1667, 0.1127], ["Ga", 0.5, 0.5, 0.1127], ["Ga", 0.6667, 0.8333, 0.1127], ["Ga", 0.5, 0.0, 0.1127], ["Ga", 0.6667, 0.3333, 0.1127], ["Ga", 0.8333, 0.6667, 0.1127], ["Ga", 0.8333, 0.1667, 0.1127], ["N", 0.1667, 0.6667, 0.1266], ["N", 0.3333, 1.0, 0.1266], ["N", 0.1667, 0.1667, 0.1266], ["N", 0.3333, 0.5, 0.1266], ["N", 0.5, 0.8333, 0.1266], ["N", 0.5, 0.3333, 0.1266], ["N", 0.6667, 0.6667, 0.1266], ["N", 0.8333, 1.0, 0.1266], ["N", 0.6667, 0.1667, 0.1266], ["N", 0.8333, 0.5, 0.1266], ["N", 0.0, 0.8333, 0.1266], ["N", 1.0, 0.3333, 0.1266], ["Ga", 0.1667, 0.6667, 0.169], ["Ga", 0.3333, 1.0, 0.169], ["Ga", 0.1667, 0.1667, 0.169], ["Ga", 0.3333, 0.5, 0.169], ["Ga", 0.5, 0.8333, 0.169], ["Ga", 0.5, 0.3333, 0.169], ["Ga", 0.6667, 0.6667, 0.169], ["Ga", 0.8333, 1.0, 0.169], ["Ga", 0.6667, 0.1667, 0.169], ["Ga", 0.8333, 0.5, 0.169], ["Ga", 0.0, 0.8333, 0.169], ["Ga", 1.0, 0.3333, 0.169], ["N", 0.0, 0.5, 0.1829], ["N", 0.1667, 0.8333, 0.1829], ["N", 0.0, 0.0, 0.1829], ["N", 0.1667, 0.3333, 0.1829], ["N", 0.3333, 0.6667, 0.1829], ["N", 0.3333, 0.1667, 0.1829], ["N", 0.5, 0.5, 0.1829], ["N", 0.6667, 0.8333, 0.1829], ["N", 0.5, 0.0, 0.1829], ["N", 0.6667, 0.3333, 0.1829], ["N", 0.8333, 0.6667, 0.1829], ["N", 0.8333, 0.1667, 0.1829], ["Ga", 0.0, 0.5, 0.2253], ["Ga", 0.1667, 0.8333, 0.2253], ["Ga", 0.0, 0.0, 0.2253], ["Ga", 0.1667, 0.3333, 0.2253], ["Ga", 0.3333, 0.6667, 0.2253], ["Ga", 0.3333, 0.1667, 0.2253], ["Ga", 0.5, 0.5, 0.2253], ["Ga", 0.6667, 0.8333, 0.2253], ["Ga", 0.5, 0.0, 0.2253], ["Ga", 0.6667, 0.3333, 0.2253], ["Ga", 0.8333, 0.6667, 0.2253], ["Ga", 0.8333, 0.1667, 0.2253], ["N", 0.1667, 0.6667, 0.2392], ["N", 0.3333, 1.0, 0.2392], ["N", 0.1667, 0.1667, 0.2392], ["N", 0.3333, 0.5, 0.2392], ["N", 0.5, 0.8333, 0.2392], ["N", 0.5, 0.3333, 0.2392], ["N", 0.6667, 0.6667, 0.2392], ["N", 0.8333, 1.0, 0.2392], ["N", 0.6667, 0.1667, 0.2392], ["N", 0.8333, 0.5, 0.2392], ["N", 0.0, 0.8333, 0.2392], ["N", 1.0, 0.3333, 0.2392], ["H", 0.3333, 1.0, 0.2613], ["H", 0.1667, 0.1667, 0.2613], ["H", 0.3333, 0.5, 0.2613], ["H", 0.5, 0.8333, 0.2613], ["H", 0.6667, 0.6667, 0.2613], ["H", 0.6667, 0.1667, 0.2613], ["H", 0.8333, 0.5, 0.2613], ["H", 0.0, 0.8333, 0.2613], ["H", 1.0, 0.3333, 0.2613], ["Ta", 0.9286, 0.1289, 0.7869], ["O", 0.3241, 0.1465, 0.6501], ["O", 0.7607, 0.5574, 0.758], ["O", 0.6474, 0.5454, 0.7009], ["O", 0.1668, 0.2908, 0.9608], ["Ta", 0.2651, 0.9906, 0.7794], ["Ta", 0.445, 0.3423, 0.8912], ["O", 0.6507, 0.0458, 0.9135], ["O", 0.7778, 0.1288, 0.9596], ["O", 0.0827, 0.1226, 0.7712], ["O", 0.5019, 0.513, 0.9069], ["O", 0.8553, 0.6389, 0.8144], ["Ta", 0.9071, 0.4935, 0.8934], ["O", 0.0689, 0.487, 0.9035], ["O", 0.9654, 0.4653, 0.6466], ["O", 0.2936, 0.1338, 0.8085], ["Ta", 0.6527, 0.1806, 0.7777], ["O", 0.3558, 0.9805, 0.6963], ["O", 0.8658, 0.4782, 0.8539], ["O", 0.6657, 0.8168, 0.6468], ["O", 0.4798, 0.4639, 0.7561], ["O", 0.0895, 0.1864, 0.7134], ["O", 0.8292, 0.1661, 0.6457], ["O", 0.9503, 0.0153, 0.9612], ["O", 0.2061, 0.0248, 0.7454], ["Ta", 0.6652, 0.887, 0.731], ["O", 0.7475, 0.8235, 0.7019], ["O", 0.3174, 0.5948, 0.9124], ["O", 0.5, 0.5288, 0.9625], ["O", 0.2957, 0.8391, 0.7679], ["O", 0.9228, 0.8318, 0.7532], ["Ta", 0.1855, 0.6398, 0.9318], ["Ta", 0.518, 0.1234, 0.718], ["Ta", 0.1814, 0.9848, 0.6672], ["O", 0.3379, 0.8621, 0.9154], ["Ta", 0.7058, 0.4657, 0.8301], ["O", 0.4686, 0.2618, 0.7143], ["Ta", 0.6358, 0.2014, 0.9346], ["O", 0.0454, 0.2405, 0.8167], ["O", 0.5, 0.2214, 0.9128], ["Al", 0.4942, 0.8968, 0.8981], ["O", 0.4762, 0.9475, 0.6475], ["Al", 0.3325, 0.5012, 0.6611], ["O", 0.1152, 0.9472, 0.9251], ["O", 0.0364, 0.6186, 0.7638], ["Al", 0.2883, 0.9614, 0.9413], ["O", 0.8013, 0.5779, 0.9071], ["O", 0.1964, 0.8063, 0.9619], ["Ta", 0.1176, 0.366, 0.7112], ["Ta", 0.0263, 0.0086, 0.7345], ["Ta", 0.9282, 0.6947, 0.7772], ["O", 0.4771, 0.0467, 0.9588], ["Ta", 0.1307, 0.1377, 0.9381], ["O", 0.5872, 0.5226, 0.8124], ["Ta", 0.4671, 0.5707, 0.7883], ["O", 0.9574, 0.8221, 0.8765], ["O", 0.2991, 0.484, 0.698], ["O", 0.6078, 0.7526, 0.7578], ["O", 0.5289, 0.7292, 0.8165], ["Ta", 0.9294, 0.7599, 0.9223], ["O", 0.2692, 0.1048, 0.9613], ["Ta", 0.7636, 0.9744, 0.9348], ["O", 0.9664, 0.1014, 0.91], ["Ta", 0.9393, 0.9754, 0.8763], ["O", 0.6102, 0.0297, 0.7432], ["Ta", 0.6865, 0.69, 0.67], ["O", 0.6525, 0.8288, 0.9618], ["O", 0.8534, 0.0249, 0.7439], ["O", 0.4594, 0.1121, 0.7651], ["O", 0.1249, 0.4446, 0.7463], ["O", 0.1905, 0.3552, 0.6474], ["O", 0.5107, 0.9043, 0.8606], ["O", 0.7843, 0.3178, 0.9087], ["O", 0.6008, 0.0354, 0.8066], ["O", 0.517, 0.8422, 0.7006], ["O", 0.1917, 0.8327, 0.6503], ["O", 0.3331, 0.6611, 0.6506], ["O", 0.0644, 0.5223, 0.9607], ["O", 0.0884, 0.0907, 0.852], ["O", 0.7991, 0.9683, 0.8047], ["O", 0.0659, 0.9376, 0.7004], ["O", 0.954, 0.3545, 0.6976], ["O", 0.0418, 0.9798, 0.6449], ["Ta", 0.4764, 0.6394, 0.9348], ["O", 0.0937, 0.8549, 0.7951], ["O", 0.8756, 0.7082, 0.9604], ["Ta", 0.8218, 0.3059, 0.6652], ["O", 0.2619, 0.2334, 0.9084], ["O", 0.6742, 0.3022, 0.7435], ["O", 0.3378, 0.3269, 0.8567], ["O", 0.3523, 0.6739, 0.961], ["O", 0.5808, 0.8084, 0.9121], ["Ta", 0.3741, 0.8243, 0.6767], ["Ta", 0.2205, 0.2388, 0.8256], ["O", 0.8181, 0.6757, 0.6486], ["O", 0.5043, 0.5379, 0.6504], ["O", 0.66, 0.1773, 0.6924], ["Ta", 0.6261, 0.9078, 0.8306], ["O", 0.3113, 0.415, 0.8042], ["O", 0.6714, 0.3169, 0.8059], ["O", 0.7722, 0.9412, 0.859], ["O", 0.8213, 0.8522, 0.9153], ["O", 0.0557, 0.6887, 0.9118], ["O", 0.2391, 0.7012, 0.7107], ["Ta", 0.606, 0.4382, 0.7339], ["O", 0.6881, 0.3367, 0.9626], ["Ta", 0.2169, 0.6585, 0.7501], ["O", 0.3483, 0.63, 0.7701], ["O", 0.6824, 0.3324, 0.6475], ["O", 0.5956, 0.3893, 0.8636], ["O", 0.8449, 0.2332, 0.775]]}, "structure_after_r2scan": {"lattice_angstrom": [[9.567, 5.524, 0.0], [-9.567, 5.524, 0.0], [0.0, 0.0, 46.104]], "sites_fractional": [["Ga", 0.9986, 0.4974, 0.6084], ["Ga", 0.1702, 0.832, 0.6089], ["Ga", 0.0051, 0.9997, 0.6073], ["Ga", 0.1672, 0.3342, 0.6092], ["Ga", 0.3363, 0.6701, 0.6087], ["Ga", 0.3349, 0.1691, 0.6095], ["Ga", 0.5039, 0.5055, 0.6089], ["Ga", 0.668, 0.8342, 0.6077], ["Ga", 0.5014, 0.9995, 0.6088], ["Ga", 0.669, 0.3353, 0.6084], ["Ga", 0.8358, 0.6676, 0.6081], ["Ga", 0.8351, 0.1658, 0.6062], ["N", 0.1679, 0.6657, 0.5955], ["N", 0.3349, 0.0012, 0.5951], ["N", 0.1698, 0.1693, 0.5946], ["N", 0.3372, 0.5041, 0.5949], ["N", 0.5015, 0.8338, 0.5942], ["N", 0.5009, 0.3364, 0.596], ["N", 0.6695, 0.6674, 0.5941], ["N", 0.8373, 0.999, 0.5946], ["N", 0.6655, 0.1654, 0.5943], ["N", 0.8346, 0.5023, 0.5941], ["N", 0.0039, 0.8309, 0.5945], ["N", 0.0023, 0.3333, 0.5938], ["Ga", 0.1667, 0.6665, 0.5526], ["Ga", 0.3336, 0.0003, 0.5527], ["Ga", 0.1675, 0.1677, 0.5525], ["Ga", 0.3339, 0.5006, 0.5526], ["Ga", 0.4999, 0.8333, 0.5522], ["Ga", 0.4999, 0.3338, 0.5529], ["Ga", 0.6669, 0.6663, 0.5521], ["Ga", 0.834, 0.9997, 0.5521], ["Ga", 0.6658, 0.1662, 0.5522], ["Ga", 0.8335, 0.5005, 0.5522], ["Ga", 0.0005, 0.8325, 0.5522], ["Ga", 0.001, 0.3337, 0.5521], ["N", 0.0, 0.5, 0.5384], ["N", 0.1667, 0.8333, 0.5384], ["N", 0.0, 0.0, 0.5384], ["N", 0.1667, 0.3333, 0.5384], ["N", 0.3333, 0.6667, 0.5384], ["N", 0.3333, 0.1667, 0.5384], ["N", 0.5, 0.5, 0.5384], ["N", 0.6667, 0.8333, 0.5384], ["N", 0.5, 0.0, 0.5384], ["N", 0.6667, 0.3333, 0.5384], ["N", 0.8333, 0.6667, 0.5384], ["N", 0.8333, 0.1667, 0.5384], ["Ga", 0.0, 0.5, 0.4959], ["Ga", 0.1667, 0.8333, 0.4959], ["Ga", 0.0, 0.0, 0.4959], ["Ga", 0.1667, 0.3333, 0.4959], ["Ga", 0.3333, 0.6667, 0.4959], ["Ga", 0.3333, 0.1667, 0.4959], ["Ga", 0.5, 0.5, 0.4959], ["Ga", 0.6667, 0.8333, 0.4959], ["Ga", 0.5, 0.0, 0.4959], ["Ga", 0.6667, 0.3333, 0.4959], ["Ga", 0.8333, 0.6667, 0.4959], ["Ga", 0.8333, 0.1667, 0.4959], ["N", 0.1667, 0.6667, 0.482], ["N", 0.3333, 1.0, 0.482], ["N", 0.1667, 0.1667, 0.482], ["N", 0.3333, 0.5, 0.482], ["N", 0.5, 0.8333, 0.482], ["N", 0.5, 0.3333, 0.482], ["N", 0.6667, 0.6667, 0.482], ["N", 0.8333, 1.0, 0.482], ["N", 0.6667, 0.1667, 0.482], ["N", 0.8333, 0.5, 0.482], ["N", 0.0, 0.8333, 0.482], ["N", 1.0, 0.3333, 0.482], ["Ga", 0.1667, 0.6667, 0.4396], ["Ga", 0.3333, 1.0, 0.4396], ["Ga", 0.1667, 0.1667, 0.4396], ["Ga", 0.3333, 0.5, 0.4396], ["Ga", 0.5, 0.8333, 0.4396], ["Ga", 0.5, 0.3333, 0.4396], ["Ga", 0.6667, 0.6667, 0.4396], ["Ga", 0.8333, 1.0, 0.4396], ["Ga", 0.6667, 0.1667, 0.4396], ["Ga", 0.8333, 0.5, 0.4396], ["Ga", 0.0, 0.8333, 0.4396], ["Ga", 1.0, 0.3333, 0.4396], ["N", 0.0, 0.5, 0.4257], ["N", 0.1667, 0.8333, 0.4257], ["N", 0.0, 0.0, 0.4257], ["N", 0.1667, 0.3333, 0.4257], ["N", 0.3333, 0.6667, 0.4257], ["N", 0.3333, 0.1667, 0.4257], ["N", 0.5, 0.5, 0.4257], ["N", 0.6667, 0.8333, 0.4257], ["N", 0.5, 0.0, 0.4257], ["N", 0.6667, 0.3333, 0.4257], ["N", 0.8333, 0.6667, 0.4257], ["N", 0.8333, 0.1667, 0.4257], ["Ga", 0.0, 0.5, 0.3832], ["Ga", 0.1667, 0.8333, 0.3832], ["Ga", 0.0, 0.0, 0.3832], ["Ga", 0.1667, 0.3333, 0.3832], ["Ga", 0.3333, 0.6667, 0.3832], ["Ga", 0.3333, 0.1667, 0.3832], ["Ga", 0.5, 0.5, 0.3832], ["Ga", 0.6667, 0.8333, 0.3832], ["Ga", 0.5, 0.0, 0.3832], ["Ga", 0.6667, 0.3333, 0.3832], ["Ga", 0.8333, 0.6667, 0.3832], ["Ga", 0.8333, 0.1667, 0.3832], ["N", 0.1667, 0.6667, 0.3694], ["N", 0.3333, 1.0, 0.3694], ["N", 0.1667, 0.1667, 0.3694], ["N", 0.3333, 0.5, 0.3694], ["N", 0.5, 0.8333, 0.3694], ["N", 0.5, 0.3333, 0.3694], ["N", 0.6667, 0.6667, 0.3694], ["N", 0.8333, 1.0, 0.3694], ["N", 0.6667, 0.1667, 0.3694], ["N", 0.8333, 0.5, 0.3694], ["N", 0.0, 0.8333, 0.3694], ["N", 1.0, 0.3333, 0.3694], ["H", 0.3333, 1.0, 0.3472], ["H", 0.1667, 0.1667, 0.3472], ["H", 0.3333, 0.5, 0.3472], ["H", 0.5, 0.8333, 0.3472], ["H", 0.6667, 0.6667, 0.3472], ["H", 0.6667, 0.1667, 0.3472], ["H", 0.8333, 0.5, 0.3472], ["H", 0.0, 0.8333, 0.3472], ["H", 1.0, 0.3333, 0.3472], ["Ga", 0.0054, 0.5018, 0.9987], ["Ga", 0.1659, 0.8279, 0.0004], ["Ga", 0.9918, 0.9993, 0.0005], ["Ga", 0.1649, 0.3304, 0.9996], ["Ga", 0.3326, 0.6678, 0.0011], ["Ga", 0.3249, 0.16, 1.0], ["Ga", 0.4983, 0.5006, 0.0009], ["Ga", 0.6636, 0.8318, 0.002], ["Ga", 0.4959, 0.0053, 0.9985], ["Ga", 0.6684, 0.3362, 0.0018], ["Ga", 0.8368, 0.6709, 0.9993], ["Ga", 0.8268, 0.1627, 0.9993], ["N", 0.1666, 0.6644, 0.0153], ["N", 0.3302, 0.998, 0.0143], ["N", 0.1619, 0.1639, 0.0145], ["N", 0.3297, 0.4985, 0.0141], ["N", 0.4985, 0.8384, 0.0135], ["N", 0.4955, 0.3304, 0.0128], ["N", 0.6685, 0.6665, 0.0142], ["N", 0.8276, 0.9992, 0.015], ["N", 0.6637, 0.1664, 0.0142], ["N", 0.8385, 0.5045, 0.0131], ["N", 0.0023, 0.837, 0.0136], ["N", 0.996, 0.3297, 0.0123], ["Ga", 0.1665, 0.6663, 0.0567], ["Ga", 0.3332, 0.9996, 0.0562], ["Ga", 0.1661, 0.1662, 0.0563], ["Ga", 0.3323, 0.4995, 0.0563], ["Ga", 0.4996, 0.8349, 0.0561], ["Ga", 0.4988, 0.3325, 0.0559], ["Ga", 0.6676, 0.6667, 0.0564], ["Ga", 0.833, 0.0005, 0.0567], ["Ga", 0.666, 0.1656, 0.0562], ["Ga", 0.8352, 0.5015, 0.0558], ["Ga", 0.0008, 0.8343, 0.056], ["Ga", 0.9994, 0.3328, 0.0554], ["N", 0.0, 0.5, 0.0702], ["N", 0.1667, 0.8333, 0.0702], ["N", 0.0, 0.0, 0.0702], ["N", 0.1667, 0.3333, 0.0702], ["N", 0.3333, 0.6667, 0.0702], ["N", 0.3333, 0.1667, 0.0702], ["N", 0.5, 0.5, 0.0702], ["N", 0.6667, 0.8333, 0.0702], ["N", 0.5, 0.0, 0.0702], ["N", 0.6667, 0.3333, 0.0702], ["N", 0.8333, 0.6667, 0.0702], ["N", 0.8333, 0.1667, 0.0702], ["Ga", 0.0, 0.5, 0.1127], ["Ga", 0.1667, 0.8333, 0.1127], ["Ga", 0.0, 0.0, 0.1127], ["Ga", 0.1667, 0.3333, 0.1127], ["Ga", 0.3333, 0.6667, 0.1127], ["Ga", 0.3333, 0.1667, 0.1127], ["Ga", 0.5, 0.5, 0.1127], ["Ga", 0.6667, 0.8333, 0.1127], ["Ga", 0.5, 0.0, 0.1127], ["Ga", 0.6667, 0.3333, 0.1127], ["Ga", 0.8333, 0.6667, 0.1127], ["Ga", 0.8333, 0.1667, 0.1127], ["N", 0.1667, 0.6667, 0.1266], ["N", 0.3333, 1.0, 0.1266], ["N", 0.1667, 0.1667, 0.1266], ["N", 0.3333, 0.5, 0.1266], ["N", 0.5, 0.8333, 0.1266], ["N", 0.5, 0.3333, 0.1266], ["N", 0.6667, 0.6667, 0.1266], ["N", 0.8333, 1.0, 0.1266], ["N", 0.6667, 0.1667, 0.1266], ["N", 0.8333, 0.5, 0.1266], ["N", 0.0, 0.8333, 0.1266], ["N", 1.0, 0.3333, 0.1266], ["Ga", 0.1667, 0.6667, 0.169], ["Ga", 0.3333, 1.0, 0.169], ["Ga", 0.1667, 0.1667, 0.169], ["Ga", 0.3333, 0.5, 0.169], ["Ga", 0.5, 0.8333, 0.169], ["Ga", 0.5, 0.3333, 0.169], ["Ga", 0.6667, 0.6667, 0.169], ["Ga", 0.8333, 1.0, 0.169], ["Ga", 0.6667, 0.1667, 0.169], ["Ga", 0.8333, 0.5, 0.169], ["Ga", 0.0, 0.8333, 0.169], ["Ga", 1.0, 0.3333, 0.169], ["N", 0.0, 0.5, 0.1829], ["N", 0.1667, 0.8333, 0.1829], ["N", 0.0, 0.0, 0.1829], ["N", 0.1667, 0.3333, 0.1829], ["N", 0.3333, 0.6667, 0.1829], ["N", 0.3333, 0.1667, 0.1829], ["N", 0.5, 0.5, 0.1829], ["N", 0.6667, 0.8333, 0.1829], ["N", 0.5, 0.0, 0.1829], ["N", 0.6667, 0.3333, 0.1829], ["N", 0.8333, 0.6667, 0.1829], ["N", 0.8333, 0.1667, 0.1829], ["Ga", 0.0, 0.5, 0.2253], ["Ga", 0.1667, 0.8333, 0.2253], ["Ga", 0.0, 0.0, 0.2253], ["Ga", 0.1667, 0.3333, 0.2253], ["Ga", 0.3333, 0.6667, 0.2253], ["Ga", 0.3333, 0.1667, 0.2253], ["Ga", 0.5, 0.5, 0.2253], ["Ga", 0.6667, 0.8333, 0.2253], ["Ga", 0.5, 0.0, 0.2253], ["Ga", 0.6667, 0.3333, 0.2253], ["Ga", 0.8333, 0.6667, 0.2253], ["Ga", 0.8333, 0.1667, 0.2253], ["N", 0.1667, 0.6667, 0.2392], ["N", 0.3333, 1.0, 0.2392], ["N", 0.1667, 0.1667, 0.2392], ["N", 0.3333, 0.5, 0.2392], ["N", 0.5, 0.8333, 0.2392], ["N", 0.5, 0.3333, 0.2392], ["N", 0.6667, 0.6667, 0.2392], ["N", 0.8333, 1.0, 0.2392], ["N", 0.6667, 0.1667, 0.2392], ["N", 0.8333, 0.5, 0.2392], ["N", 0.0, 0.8333, 0.2392], ["N", 1.0, 0.3333, 0.2392], ["H", 0.3333, 1.0, 0.2613], ["H", 0.1667, 0.1667, 0.2613], ["H", 0.3333, 0.5, 0.2613], ["H", 0.5, 0.8333, 0.2613], ["H", 0.6667, 0.6667, 0.2613], ["H", 0.6667, 0.1667, 0.2613], ["H", 0.8333, 0.5, 0.2613], ["H", 0.0, 0.8333, 0.2613], ["H", 1.0, 0.3333, 0.2613], ["Ta", 0.935, 0.1401, 0.7885], ["O", 0.3272, 0.1515, 0.6497], ["O", 0.7707, 0.5684, 0.7573], ["O", 0.6547, 0.548, 0.7002], ["O", 0.1682, 0.2922, 0.9606], ["Ta", 0.2754, 0.9976, 0.782], ["Ta", 0.4441, 0.3464, 0.8906], ["O", 0.6496, 0.0476, 0.9135], ["O", 0.7787, 0.1267, 0.9597], ["O", 0.0926, 0.1294, 0.7758], ["O", 0.5029, 0.517, 0.9063], ["O", 0.8604, 0.6462, 0.8149], ["Ta", 0.9095, 0.4947, 0.8933], ["O", 0.0718, 0.4888, 0.9032], ["O", 0.97, 0.4696, 0.647], ["O", 0.3062, 0.1408, 0.8108], ["Ta", 0.6595, 0.1879, 0.7779], ["O", 0.361, 0.9874, 0.6964], ["O", 0.8677, 0.4796, 0.8539], ["O", 0.6673, 0.8195, 0.647], ["O", 0.4886, 0.4742, 0.7557], ["O", 0.1081, 0.2059, 0.7179], ["O", 0.8305, 0.1702, 0.6459], ["O", 0.9536, 0.0153, 0.9612], ["O", 0.2175, 0.0337, 0.7477], ["Ta", 0.6772, 0.8983, 0.7313], ["O", 0.7494, 0.8263, 0.7019], ["O", 0.3204, 0.5994, 0.9124], ["O", 0.5003, 0.5295, 0.9622], ["O", 0.3054, 0.846, 0.7701], ["O", 0.9339, 0.8436, 0.7539], ["Ta", 0.1868, 0.6417, 0.9318], ["Ta", 0.5215, 0.1299, 0.7187], ["Ta", 0.1862, 0.9926, 0.6674], ["O", 0.3389, 0.8646, 0.9153], ["Ta", 0.7098, 0.4718, 0.8302], ["O", 0.4718, 0.2676, 0.7152], ["Ta", 0.6343, 0.2036, 0.9342], ["O", 0.0473, 0.2531, 0.8185], ["O", 0.5014, 0.2263, 0.9124], ["Al", 0.4948, 0.8981, 0.8981], ["O", 0.4796, 0.9534, 0.6478], ["Al", 0.3354, 0.5069, 0.6614], ["O", 0.1171, 0.9493, 0.9245], ["O", 0.0447, 0.6297, 0.7651], ["Al", 0.2885, 0.9627, 0.9412], ["O", 0.803, 0.5777, 0.9074], ["O", 0.1961, 0.8079, 0.9617], ["Ta", 0.1243, 0.3783, 0.712], ["Ta", 0.043, 0.0239, 0.737], ["Ta", 0.9347, 0.7037, 0.7779], ["O", 0.4778, 0.0478, 0.9587], ["Ta", 0.1312, 0.1388, 0.9379], ["O", 0.5929, 0.5306, 0.8122], ["Ta", 0.4712, 0.5753, 0.7884], ["O", 0.9549, 0.8196, 0.8764], ["O", 0.3051, 0.4967, 0.6982], ["O", 0.6159, 0.7649, 0.7581], ["O", 0.5311, 0.7344, 0.8166], ["Ta", 0.9308, 0.7607, 0.9224], ["O", 0.2695, 0.1058, 0.9612], ["Ta", 0.7643, 0.9761, 0.9343], ["O", 0.9654, 0.1015, 0.91], ["Ta", 0.9398, 0.9747, 0.876], ["O", 0.6221, 0.041, 0.7433], ["Ta", 0.6898, 0.6934, 0.6699], ["O", 0.655, 0.829, 0.9615], ["O", 0.8658, 0.0347, 0.7451], ["O", 0.4664, 0.1184, 0.7648], ["O", 0.1275, 0.4562, 0.7468], ["O", 0.195, 0.3594, 0.6477], ["O", 0.5108, 0.908, 0.8606], ["O", 0.7869, 0.3188, 0.909], ["O", 0.6026, 0.0426, 0.807], ["O", 0.5231, 0.8519, 0.7011], ["O", 0.1931, 0.8378, 0.6508], ["O", 0.3361, 0.6665, 0.6507], ["O", 0.0653, 0.5239, 0.9605], ["O", 0.0862, 0.0885, 0.8509], ["O", 0.8035, 0.9793, 0.8058], ["O", 0.079, 0.9601, 0.7017], ["O", 0.9557, 0.3541, 0.698], ["O", 0.044, 0.9837, 0.6455], ["Ta", 0.479, 0.643, 0.935], ["O", 0.1011, 0.8639, 0.7961], ["O", 0.8773, 0.7087, 0.9605], ["Ta", 0.8248, 0.3105, 0.6656], ["O", 0.2628, 0.2341, 0.9081], ["O", 0.6808, 0.3105, 0.7437], ["O", 0.3328, 0.331, 0.8565], ["O", 0.3545, 0.6775, 0.9611], ["O", 0.5833, 0.8116, 0.9118], ["Ta", 0.3798, 0.831, 0.6773], ["Ta", 0.2198, 0.2407, 0.825], ["O", 0.8216, 0.68, 0.6486], ["O", 0.5064, 0.5417, 0.6505], ["O", 0.6635, 0.186, 0.6928], ["Ta", 0.6272, 0.9127, 0.8307], ["O", 0.3163, 0.4169, 0.8033], ["O", 0.6768, 0.3255, 0.8055], ["O", 0.7705, 0.9392, 0.8596], ["O", 0.8229, 0.8522, 0.9153], ["O", 0.0578, 0.6906, 0.9113], ["O", 0.2437, 0.7122, 0.7115], ["Ta", 0.6139, 0.4458, 0.734], ["O", 0.6884, 0.3367, 0.9625], ["Ta", 0.2241, 0.669, 0.751], ["O", 0.3539, 0.6351, 0.7701], ["O", 0.6863, 0.3373, 0.6474], ["O", 0.5934, 0.3913, 0.8629], ["O", 0.8522, 0.2438, 0.7757]]}, "definitions": "The barrier for holes is the channel's valence edge less the insulator's, and that for electrons is the insulator's conduction edge less the channel's. By our own rule, the glass's valence edge passes over one filled level for every 20 anions, which in oxides usually puts it 0.2 to 0.7 eV under the highest, and with nitrogen can put it further. Its conduction edge passes over up to as many empty levels that are spread over fewer than ten atoms.", "run_times": ["r²SCAN and HSE06 on the channel's crystal (4 atoms): 11 s on 16 vCPUs (Intel Xeon).", "melt, quench and vibrations of the glass with PET-MAD, 6 runs (102 atoms): 797 to 1,451 s each on 4 vCPUs (AMD EPYC, Intel Xeon).", "r²SCAN relaxation of the glass in the DFT code, 6 runs (102 atoms): 92 to 294 s each on 16 vCPUs (AMD EPYC).", "levels of the glass in the DFT code, once with HSE06 and twice with dielectric-dependent PBE0, 6 runs (102 atoms): 207 to 438 s each on 16 vCPUs (AMD EPYC, Intel Xeon).", "melt and quench of the insulator on the channel with PET-MAD, 10 runs (279 atoms): 1,148 to 1,778 s each on 16 vCPUs (AMD EPYC, Intel Xeon).", "r²SCAN relaxation of the stack in the DFT code, 10 runs (369 atoms): 401 to 1,709 s each on 16 vCPUs (AMD EPYC, Intel Xeon)."]}